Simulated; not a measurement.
{"series": "Ions by the loss of vinyl from P(vinyl)ₙ, in the gas", "what_changes": "the number of vinyl ligands, n", "about": "These values are gathered from the members' own records, and the series may have further members that aren't given here. A pair of members is compared in the methods that have both. The methods disagree on it if two put it in opposite orders, each by more than any stated margin, and it's otherwise too close to tell if one is within that margin. Signs are counted likewise. A percentage is null where the mean size is within the margin. Agreement between methods doesn't show that they're right.", "quantities": [{"quantity": "the threshold at 0 K of dissociative attachment, with the electron on what is lost, in eV", "methods_and_checks": ["A threshold is the least energy that an electron has to bring for the parts at rest, with no barrier or resonance calculated, and a negative one means that the step gives out energy. Single points in PySCF, in a triple-zeta basis with diffuse functions (quadruple zeta for CCSD(T)), on ωB97X-D3(BJ) structures, with a shared spin–orbit shift and, unless the value is vertical, zero-point energy. A member may never have been made. Each ion has the lowest form that any start reached. Other isomers weren't searched for, and may lie lower. Thresholds of attachment aren't checked against measurements."], "members": [{"member": "e⁻ + P(vinyl) → P + C2H3⁻", "note": "P(vinyl) has 1 further P–C contact at a bonding distance (1.87 Å).", "ωB97M-V": 3.06, "PBE0-D3(BJ)": 3.12, "r²SCAN-D4": 3.02, "B2GP-PLYP-D3(BJ)": 2.95, "CCSD(T)": 2.87}, {"member": "e⁻ + P(vinyl)2 → P(vinyl) + C2H3⁻", "note": "P(vinyl) has 1 further P–C contact at a bonding distance (1.87 Å).", "ωB97M-V": 2.48, "PBE0-D3(BJ)": 2.75, "r²SCAN-D4": 2.76, "B2GP-PLYP-D3(BJ)": 2.58, "CCSD(T)": 2.45}, {"member": "e⁻ + P(vinyl)3 → P(vinyl)2 + C2H3⁻", "ωB97M-V": 2.44, "PBE0-D3(BJ)": 2.49, "r²SCAN-D4": 2.31, "B2GP-PLYP-D3(BJ)": 2.56, "CCSD(T)": 2.5}], "agreement": {"margin": 0.05, "all methods": {"on_each_member's_sign": {"agree": 3, "disagree": 0}, "on_each_pair's_order": {"agree": 2, "disagree": 0, "too_close_to_tell": 1}}, "PBE0-D3(BJ) against ωB97M-V": {"on_each_member's_sign": {"agree": 3, "disagree": 0}, "on_each_pair's_order": {"agree": 2, "disagree": 0, "too_close_to_tell": 1}, "mean_difference": 0.127, "mean_absolute_difference_as_percent_of_the_mean_size": 4.8, "mean_absolute_difference_in_changes_between_members_as_percent_of_their_mean_size": 35.5}, "r²SCAN-D4 against ωB97M-V": {"on_each_member's_sign": {"agree": 3, "disagree": 0}, "on_each_pair's_order": {"agree": 2, "disagree": 0, "too_close_to_tell": 1}, "mean_difference": 0.0367, "mean_absolute_difference_as_percent_of_the_mean_size": 5.6, "mean_absolute_difference_in_changes_between_members_as_percent_of_their_mean_size": 66.1}, "B2GP-PLYP-D3(BJ) against ωB97M-V": {"on_each_member's_sign": {"agree": 3, "disagree": 0}, "on_each_pair's_order": {"agree": 2, "disagree": 0, "too_close_to_tell": 1}, "mean_difference": 0.0367, "mean_absolute_difference_as_percent_of_the_mean_size": 4.1, "mean_absolute_difference_in_changes_between_members_as_percent_of_their_mean_size": 37.1}, "CCSD(T) against ωB97M-V": {"on_each_member's_sign": {"agree": 3, "disagree": 0}, "on_each_pair's_order": {"agree": 2, "disagree": 0, "too_close_to_tell": 1}, "mean_difference": -0.0533, "mean_absolute_difference_as_percent_of_the_mean_size": 3.5, "mean_absolute_difference_in_changes_between_members_as_percent_of_their_mean_size": 40.3}}}, {"quantity": "the threshold at 0 K of dissociative ionisation, in eV", "methods_and_checks": ["A threshold is the least energy that an electron has to bring for the parts at rest, with no barrier or resonance calculated, and a negative one means that the step gives out energy. Single points in PySCF, in a triple-zeta basis with diffuse functions (quadruple zeta for CCSD(T)), on ωB97X-D3(BJ) structures, with a shared spin–orbit shift and, unless the value is vertical, zero-point energy. A member may never have been made. Each ion has the lowest form that any start reached. Other isomers weren't searched for, and may lie lower. The check that follows covers only the members that are marked as within it. On 16 measured thresholds of dissociative ionisation (of halomethanes, three hydrides and three carbonyls), ωB97M-V is off by a mean of 0.25 eV (2.1%), which passes the limit of 3% that was set beforehand, as do its trends."], "members": [{"member": "e⁻ + P(vinyl) → P⁺ + C2H3 + 2 e⁻", "note": "P(vinyl) has 1 further P–C contact at a bonding distance (1.87 Å).", "ωB97M-V": 14.02, "PBE0-D3(BJ)": 14.15, "r²SCAN-D4": 14.09, "B2GP-PLYP-D3(BJ)": 13.9, "CCSD(T)": 14.02}, {"member": "e⁻ + P(vinyl)2 → P(vinyl)⁺ (rearranged) + C2H3 + 2 e⁻", "note": "P(vinyl)⁺ has 1 stretched or broken P–C bond (2.62 Å). So this value isn't comparable with an intact ion's.", "ωB97M-V": 11.89, "PBE0-D3(BJ)": 12.03, "r²SCAN-D4": 11.98, "B2GP-PLYP-D3(BJ)": 11.83, "CCSD(T)": 11.96}, {"member": "e⁻ + P(vinyl)3 → P(vinyl)2⁺ + C2H3 + 2 e⁻", "ωB97M-V": 10.48, "PBE0-D3(BJ)": 10.51, "r²SCAN-D4": 10.36, "B2GP-PLYP-D3(BJ)": 10.46, "CCSD(T)": 10.64}], "agreement": {"margin": 0.05, "all methods": {"on_each_member's_sign": {"agree": 3, "disagree": 0}, "on_each_pair's_order": {"agree": 3, "disagree": 0}}, "PBE0-D3(BJ) against ωB97M-V": {"on_each_member's_sign": {"agree": 3, "disagree": 0}, "on_each_pair's_order": {"agree": 3, "disagree": 0}, "mean_difference": 0.1, "mean_absolute_difference_as_percent_of_the_mean_size": 0.8, "mean_absolute_difference_in_changes_between_members_as_percent_of_their_mean_size": 3.1}, "r²SCAN-D4 against ωB97M-V": {"on_each_member's_sign": {"agree": 3, "disagree": 0}, "on_each_pair's_order": {"agree": 3, "disagree": 0}, "mean_difference": 0.0133, "mean_absolute_difference_as_percent_of_the_mean_size": 0.8, "mean_absolute_difference_in_changes_between_members_as_percent_of_their_mean_size": 5.9}, "B2GP-PLYP-D3(BJ) against ωB97M-V": {"on_each_member's_sign": {"agree": 3, "disagree": 0}, "on_each_pair's_order": {"agree": 3, "disagree": 0}, "mean_difference": -0.0667, "mean_absolute_difference_as_percent_of_the_mean_size": 0.5, "mean_absolute_difference_in_changes_between_members_as_percent_of_their_mean_size": 2.8}, "CCSD(T) against ωB97M-V": {"on_each_member's_sign": {"agree": 3, "disagree": 0}, "on_each_pair's_order": {"agree": 3, "disagree": 0}, "mean_difference": 0.0767, "mean_absolute_difference_as_percent_of_the_mean_size": 0.6, "mean_absolute_difference_in_changes_between_members_as_percent_of_their_mean_size": 4.5}}}, {"quantity": "the threshold at 0 K of dissociative attachment, with the electron on what remains, in eV", "methods_and_checks": ["A threshold is the least energy that an electron has to bring for the parts at rest, with no barrier or resonance calculated, and a negative one means that the step gives out energy. Single points in PySCF, in a triple-zeta basis with diffuse functions (quadruple zeta for CCSD(T)), on ωB97X-D3(BJ) structures, with a shared spin–orbit shift and, unless the value is vertical, zero-point energy. A member may never have been made. Each ion has the lowest form that any start reached. Other isomers weren't searched for, and may lie lower. Thresholds of attachment aren't checked against measurements."], "members": [{"member": "e⁻ + P(vinyl) → P⁻ + C2H3", "note": "P(vinyl) has 1 further P–C contact at a bonding distance (1.87 Å).", "ωB97M-V": 2.98, "PBE0-D3(BJ)": 2.87, "r²SCAN-D4": 2.71, "B2GP-PLYP-D3(BJ)": 2.89, "CCSD(T)": 2.86}, {"member": "e⁻ + P(vinyl)2 → P(vinyl)⁻ (rearranged) + C2H3", "note": "P(vinyl)⁻ has 1 stretched or broken P–C bond (2.88 Å). So this value isn't comparable with an intact ion's.", "ωB97M-V": 2.49, "PBE0-D3(BJ)": 2.45, "r²SCAN-D4": 2.29, "B2GP-PLYP-D3(BJ)": 2.41, "CCSD(T)": 2.4}, {"member": "e⁻ + P(vinyl)3 → P(vinyl)2⁻ + C2H3", "ωB97M-V": 1.84, "PBE0-D3(BJ)": 1.7, "r²SCAN-D4": 1.45, "B2GP-PLYP-D3(BJ)": 1.8, "CCSD(T)": 1.81}], "agreement": {"margin": 0.05, "all methods": {"on_each_member's_sign": {"agree": 3, "disagree": 0}, "on_each_pair's_order": {"agree": 3, "disagree": 0}}, "PBE0-D3(BJ) against ωB97M-V": {"on_each_member's_sign": {"agree": 3, "disagree": 0}, "on_each_pair's_order": {"agree": 3, "disagree": 0}, "mean_difference": -0.0967, "mean_absolute_difference_as_percent_of_the_mean_size": 4.0, "mean_absolute_difference_in_changes_between_members_as_percent_of_their_mean_size": 8.8}, "r²SCAN-D4 against ωB97M-V": {"on_each_member's_sign": {"agree": 3, "disagree": 0}, "on_each_pair's_order": {"agree": 3, "disagree": 0}, "mean_difference": -0.287, "mean_absolute_difference_as_percent_of_the_mean_size": 11.8, "mean_absolute_difference_in_changes_between_members_as_percent_of_their_mean_size": 16.7}, "B2GP-PLYP-D3(BJ) against ωB97M-V": {"on_each_member's_sign": {"agree": 3, "disagree": 0}, "on_each_pair's_order": {"agree": 3, "disagree": 0}, "mean_difference": -0.07, "mean_absolute_difference_as_percent_of_the_mean_size": 2.9, "mean_absolute_difference_in_changes_between_members_as_percent_of_their_mean_size": 4.4}, "CCSD(T) against ωB97M-V": {"on_each_member's_sign": {"agree": 3, "disagree": 0}, "on_each_pair's_order": {"agree": 3, "disagree": 0}, "mean_difference": -0.08, "mean_absolute_difference_as_percent_of_the_mean_size": 3.3, "mean_absolute_difference_in_changes_between_members_as_percent_of_their_mean_size": 7.9}}}]}